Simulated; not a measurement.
{"formula": "Pd3GaAs", "space_group": "Pmc2_1", "property": "electric field gradients and quadrupole couplings", "method": {"name": "r²SCAN", "program": "dft", "known_error": "In our tests on 74 crystals, 83 quadrupole couplings of various elements lay typically 10% from the measured ones, and within 25% four times in five, though small ones can be far off."}, "notes": ["The gradients are for atoms at rest. Vzz is the tensor's principal value of largest size. A coupling is the size of eQVzz/h, for the isotope's tabulated quadrupole moment Q (Stone, IAEA, INDC(NDS)-0833, 2021). A site's number counts its element's sites in the structure's order."], "caution": "Some of these results are doubtful; see the notes after them.", "values": {"sites": {"Pd1": {"Vzz_1e21_V_per_m2": null}, "Pd2": {"Vzz_1e21_V_per_m2": null}, "Pd3": {"Vzz_1e21_V_per_m2": null}, "Ga": {"Vzz_1e21_V_per_m2": 8.92, "asymmetry": 0.33, "isotope": "69Ga", "quadrupole_coupling_size_MHz": 36.9, "highest_NQR_line_MHz": 18.8}, "As": {"Vzz_1e21_V_per_m2": 9.41, "asymmetry": 0.89, "Vzz_axis": "at 23° to its shortest bond (to Pd)", "isotope": "75As", "quadrupole_coupling_size_MHz": 70.8, "highest_NQR_line_MHz": 39.8}}}, "structure": {"cell": {"a": 4.065, "b": 7.433, "c": 5.692}, "sites": [["Pd", "2a", 0, 0.0608, 0], ["Pd", "2a", 0, 0.3109, 0.3848], ["Pd", "2b", 0.5, 0.194, 0.7003], ["Ga", "2b", 0.5, 0.1449, 0.2509], ["As", "2a", 0, 0.3653, 0.8092]], "relaxed_in": "r²SCAN", "starting_structure": "a calculated one from the Alexandria database"}, "ground_state": {"method": "r²SCAN", "program": "dft", "energy_above_hull_meV_per_atom": 92, "magnetic_order": "none"}, "notes_on_the_results": {"notes": ["In 10²¹ V/m², Vzz comes out as −2.82 (asymmetry 0.70) at Pd1, −6.09 (asymmetry 0.30) at Pd2 and +3.24 (asymmetry 0.40) at Pd3. That isn't given as a value, since it's what is left of large parts that cancel, on which our codes have disagreed.", "By Löwdin's projections, As's p orbital along the axis of Vzz holds 1.04 electrons, and the two across it 1.17 each on average. These counts move charge from anions to cations, so they compare only between sites with like neighbours, and to about 0.03 electron. In our tests an imbalance of under 0.2 electron followed the gradient poorly.", "At Ga, a coarser mesh of k-points may change the gradient by up to a quarter, or by 0.04 × 10²¹ V/m² where it is small.", "Where the asymmetry is near 1, Vzz's sign and axis say little."]}, "run_times": {"this_property": ["r²SCAN single point with electric field gradients, 2 runs (10 atoms): 53 s (1,056 k-points) and 58 s (2,240 k-points) on 16 vCPUs (Intel Xeon).", "r²SCAN single point (10 atoms, 540 k-points): 84 s on 4 vCPUs (Intel Xeon).", "Together these used 35 vCPU-minutes."]}}